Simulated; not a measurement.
{"formula": "Ca2MgZn16", "space_group": "R3m", "property": "plasma frequency and Fermi velocity", "method": {"name": "r²SCAN", "program": "The DFT code and BoltzTraP2 26.3.1", "known_error": "In our tests on 28 metals, its plasma frequencies missed the measured ones by 13% in the median and were mostly too high, most of all in the magnets Fe and FeSn, at 1.7 and 2.6 times the measured."}, "notes": ["BoltzTraP2 interpolated the bands from 1353 irreducible k-points. The sums over the Fermi surface are at 300 K, without spin–orbit coupling. The plasma frequency is Drude's, unscreened. All electrons are taken to have one mean free path λ, which isn't calculated. Correlations that make electrons heavier are left out."], "structure": {"cell": {"a": 9.004, "c": 13.073}, "sites": [["Ca", "3a", 0, 0, 0], ["Ca", "3a", 0, 0, 0.3157], ["Mg", "3a", 0, 0, 0.5645], ["Zn", "3a", 0, 0, 0.7709], ["Zn", "9b", 0.1632, 0.8368, 0.1442], ["Zn", "9b", 0.1686, 0.8314, 0.4912], ["Zn", "9b", 0.17, 0.83, 0.8369], ["Zn", "18c", 0, 0.2975, 0.6579]], "relaxed_in": "r²SCAN", "starting_structure": "a calculated one from the Alexandria database"}, "values": {"plasma_frequency_eV": 4.86, "rms_fermi_velocity_1e5_m_per_s": 6.89, "resistivity_times_mean_free_path_1e-16_ohm_m2": 15.3, "lowest_plasma_frequency_eV": 4.7, "highest_plasma_frequency_eV": 4.94, "resistivity_times_mean_free_path_along_best_axis_1e-16_ohm_m2": 15.1, "resistivity_times_mean_free_path_along_worst_axis_1e-16_ohm_m2": 15.6}, "ground_state": {"method": "r²SCAN", "program": "dft", "energy_above_hull_meV_per_atom": 18, "magnetic_order": "none"}, "notes_on_the_results": {"notes": ["The plasma frequency is 4.94 eV in the ab plane and 4.70 along c, with a root mean square of 4.86. On their own k-mesh, these sums have 0.31 states per eV and atom at the Fermi level.", "The resistivity times λ is 15.1 × 10⁻¹⁶ Ω m² in the ab plane and 15.6 along c, with a harmonic mean of 15.3."]}, "run_times": {"this_property": ["r²SCAN single point with band energies, 9 runs (19 atoms, 175 k-points): from 18 s (bands at 35 k-points) to 3.1 min (bands at 1,353 k-points) on 16 vCPUs (AMD EPYC), summing to 12 min.", "BoltzTraP2, band interpolation and Boltzmann transport, 5 runs (19 atoms, 6 bands): from 4 s (35 irreducible k-points) to 14 s (1,353 irreducible k-points) on 4 vCPUs (AMD EPYC), summing to 37 s.", "Together these used 3.3 vCPU-hours."]}}